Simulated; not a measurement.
{"formula": "Cs2MnF5", "space_group": "P4/mmm", "property": "magnetic ground state among collinear orders", "method": {"name": "r²SCAN+U (U = 1.7 eV on Mn)", "program": "dft", "known_error": "On oxides and halides with a U in our tests, it told rightly whether a magnet has a net moment or is an antiferromagnet in 158 of 184, missed measured ordered moments by 0.3 μB on average, and gave an order to 10 of 11 that really have none. Its competing phases and elements may have used one too. Put on one zero, their energies agreed within 0.13 meV per atom in nine of ten, but about one magnetic run in fifty ended in another state."}, "notes": ["The moments are spins alone, and a site's is that within a sphere whose radius is about 0.4 of its atom's shortest bond.", "In our tests on five chlorides and bromides, the gap in r²SCAN with a U was up to 1.5 eV too narrow. We have tested no fluoride, whose gap may be several eV too narrow."], "caution": "Some of these results are doubtful; see the notes after them.", "structure": {"cell": {"a": 6.382, "c": 4.268}, "sites": [["Cs", "2e", 0, 0.5, 0.5], ["Mn", "1a", 0, 0, 0], ["F", "1b", 0, 0, 0.5], ["F", "4j", 0.2068, 0.2068, 0]], "relaxed_in": "r²SCAN+U (U = 1.7 eV on Mn)", "starting_structure": "a calculated one from the Materials Project"}, "values": {"magnetic_order": "antiferromagnetic", "kind_of_order_is_decided_in_this_method": true, "net_moment_μB_per_formula_unit": 0.0, "site_moments_μB": {"Mn": [3.29, -3.29]}, "list_of_orders": [{"order": "the ground state's order (spins opposed in all of the Mn–Mn pairs at 4.27 Å and all at 6.38 Å)", "energy_meV_per_magnetic_atom": -38}, {"order": "spins opposed in all of the Mn–Mn pairs at 4.27 Å and half at 6.38 Å", "energy_meV_per_magnetic_atom": -38}, {"order": "spins opposed in all of the Mn–Mn pairs at 4.27 Å and none at 6.38 Å", "energy_meV_per_magnetic_atom": -38}, {"order": "spins opposed in none of the Mn–Mn pairs at 4.27 Å and all at 6.38 Å", "energy_meV_per_magnetic_atom": -0.1}, {"order": "parallel spins", "energy_meV_per_magnetic_atom": 0}]}, "ground_state": {"method": "r²SCAN+U", "program": "dft", "energy_above_hull_meV_per_atom": 0}, "notes_on_the_results": {"notes": ["By their coarse meshes of k-points, the list's energies can be several meV off.", "An estimate puts this formula's other structure higher. It rests on a stored DFT result in the DFT code's r²SCAN+U+rVV10, shifted by a fit to the scale of the DFT code's r²SCAN+U. Only the shift depends on a structure that a learned potential relaxed.", "Spins are opposed in all of the Mn–Mn pairs at 4.27 Å. The spins form alternating (111) layers, 3.1 Å apart. The pairs that F bridges at over 140° are Mn–F–Mn at 4.27 Å (180°), all opposed.", "This is the lowest state found from six collinear starts. The list's distances and energies, per Mn, are from rougher runs with fewer k-points, on the structure relaxed from parallel spins. With the full k-points, and relaxed only where that promised a gain, this state lies 38 meV per Mn below parallel spins. Relaxing this order promised next to no gain, so its structure is the one to which the parallel start relaxed. The list leaves out further states, from 0.0 up.", "The electrons with a U may settle in several states, and this is the lowest that a search found in this cell."]}}